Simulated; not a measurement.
{"formula": "TaCl5", "space_group": "C2/m", "property": "a calculation that gave no result", "of": "relaxed structure and ground state", "method": {"name": "AM05", "program": "VASP 6.6.1", "in_general": "The crystal is relaxed with density functional theory in VASP, a plane-wave PAW code, using AM05, a GGA functional, with spin. DFT starts from a learned potential's guess (PET-MAD or PET-OMat) where that lies near the starting structure, and from the starting structure too where the guess goes far. A few collinear magnetic orders are tried wherever a moment survives, and the relaxation keeps the starting symmetry unless such an order lowers it. All this is at 0 K, for perfectly ordered crystals, without zero-point energy, spin–orbit coupling, a Hubbard U or long-range dispersion forces. VASP gives the energies, forces and stresses, and our own optimiser moves the atoms and the cell, with the stress corrected for the finite cutoff."}, "notes": ["Its times may leave out other runs that it had begun."], "structure": {"relaxed_in": null, "starting_structure": "a measured one from the Crystallography Open Database", "before_relaxation": {"space_group": "C2/m", "cell": {"a": 18.278, "b": 17.766, "c": 5.85, "beta": 90.62}, "sites": [["Ta", "4g", 0, 0.1106, 0], ["Ta", "8j", 0.1667, 0.3893, 0.4772], ["Cl", "4i", 0.052, 0, 0.225], ["Cl", "4i", 0.2806, 0, 0.7446], ["Cl", "4i", 0.3858, 0, 0.3014], ["Cl", "8j", 0.056, 0.1915, 0.2408], ["Cl", "8j", 0.0651, 0.4019, 0.244], ["Cl", "8j", 0.1021, 0.0974, 0.7735], ["Cl", "8j", 0.1109, 0.3089, 0.7155], ["Cl", "8j", 0.2226, 0.3087, 0.2389], ["Cl", "8j", 0.2316, 0.0976, 0.2893]]}}, "notes_on_the_results": {"notes": ["The electrons did not reach self-consistency."]}, "run_times": {"this_calculation": ["The learned potential PET-MAD, first guess at the structure, which DFT may not use (36 atoms): 17 s on 4 vCPUs (AMD EPYC).", "VASP, AM05 single point (36 atoms, 4 k-points, spin-polarised, light settings): 18 min on 32 vCPUs (Intel Xeon).", "The learned potential PET-OMat, finite-difference Hessian to precondition DFT's relaxation, 3 runs (36 atoms): 12 to 14 s each on 4 vCPUs, summing to 40 s.", "VASP, AM05 relaxation, 2 runs (36 atoms): 2.1 h (4 k-points, 25 steps) and 2.4 h (3 k-points, 10 steps) on 32 vCPUs (Intel Xeon).", "VASP, AM05 relaxation, with its SCF unconverged, 2 runs (36 atoms, 3 k-points): 64 min to 3.2 h each on 32 vCPUs (Intel Xeon).", "VASP, check of an input that wasn't run, unfinished: 1 s on 32 vCPUs (Intel Xeon).", "Together these used 293 vCPU-hours."]}}